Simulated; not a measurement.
{"series": "Co(CH3NC(CH3)NCH2)* → Co* + CH3NC(CH3)NCH2* on CoSi(100)", "what_changes": "the layer that covers the face", "about": "These values are gathered from the members' own records, and the series may have further members that aren't given here. A pair of members is compared in the methods that have both. The methods disagree on it if two put it in opposite orders, each by more than any stated margin, and it's otherwise too close to tell if one is within that margin. Signs are counted likewise. A percentage is null where the mean size is within the margin. Agreement between methods doesn't show that they're right.", "quantities": [{"quantity": "the top above the reactants, in eV", "methods_and_checks": ["Plane-wave PAW DFT. rev-vdW-DF2 made the structures and vibrations, from starts that learned potentials proposed, and r²SCAN+rVV10, optB88-vdW and RPBE are single points on those structures. optB88-vdW is close kin to rev-vdW-DF2, so their agreement shows little. RPBE has no dispersion, so it binds large fragments too weakly, to the slab and to each other. A star marks what is adsorbed. Energies are electronic, with no zero-point energy unless they say so. PET-MAD ran with D3 dispersion. A covered cell keeps its whole layer, and no barrier to getting through that is counted. Against 15 barriers of small molecules on Ru, Rh, Ir and NiAl, derived from measurements (three are those of functionals that match molecular beams, one of them RPBE), the mean absolute error was 0.41 eV (46% of the mean size) in rev-vdW-DF2, 0.50 (55%) in r²SCAN+rVV10, 0.35 (39%) in optB88-vdW and 0.16 (18%) in RPBE. On average rev-vdW-DF2 put the 7 from the gas 0.56 eV (77%) too low, the 5 splittings on the surface 0.29 eV (31%) too low and the 3 recombinations 0.28 eV (22%) too high. In rev-vdW-DF2, 29 differences between them of over 0.2 eV (0.87 on average) were 58% off, and 86% had the right sign. So rev-vdW-DF2 missed our pass mark (0.2 eV and 25%, with differences under 50% off and 85% right in sign). RPBE met it. Trends between faces are barely tested. No measured case had a halogen, a precursor or a large ligand, or was on Mo or a silicide. That check is of clean faces. Among spectators only two values were checked, water's binding among O on Ru and CO's barrier to burning among O on Rh (with 0.44 of a layer, against the measured 0.5), and the mean absolute error was 0.18 eV (20% of the mean size) in rev-vdW-DF2, 0.33 (37%) in r²SCAN+rVV10, 0.18 (21%) in optB88-vdW and 0.27 (30%) in RPBE. These are too few for a pass."], "members": [{"member": "none", "rev-vdW-DF2": 0.75, "r²SCAN+rVV10": 0.95, "optB88-vdW": 0.72, "RPBE": 0.73}, {"member": "SiCl*, 8 in the cell, or 6.8 a nm²", "note": "Its own record lists doubts. ", "rev-vdW-DF2": 0.21, "r²SCAN+rVV10": 0.17, "optB88-vdW": 0.24}]}]}